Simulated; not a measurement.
{"formula": "Au5GaSn", "space_group": "P4/mmm", "property": "relaxed structure and formation energy", "method": {"name": "r²SCAN", "program": "dft", "known_error": "On alloys and other crystals with few anions or none in our tests, it missed measured formation enthalpies by 0.05 eV per atom and volumes by 1.5% on average. Its competing phases and elements may have used any of our builds. Put on one zero, their energies agreed within 0.13 meV per atom in nine of ten, but about one magnetic run in fifty ended in another state."}, "notes": ["DFT took every step of the relaxation. No distortion of lower symmetry was looked for, except any that an order of spins or orbitals brings, so the crystal may be unstable against one.", "The values with spin–orbit coupling rest on a further run, with no atom moved. All the others leave it out.", "The hull is built from a list of measured and predicted phases of these elements, in the same method. Most of those were relaxed by a learned potential and then loosely by DFT, which in a few left the potential's cell as it was.", "In our tests the cohesive energies of 22 transition metals missed by 0.4 eV per atom on average, and a compound carries its elements' errors in proportion.", "The states at the Fermi level are averaged over about 0.1 eV.", "A label such as Au1 counts that element's sites, in the structure's order.", "The formation energy is relative to fcc Au, α-Ga and grey Sn.", "Our list of phases has no other structure of this formula, so none was compared.", "r²SCAN puts grey tin, the reference for Sn, about 0.1 eV per atom too far below white tin, the metal (against the real difference in Mehl et al., arXiv:2010.07168). So a metal's formation energy can be about 0.1 eV too high for each Sn atom, as our fit to measured intermetallics also finds, with a wide scatter. That changes its energy above the hull only where elemental Sn is a competing phase."], "caution": "Some of these results are doubtful; see the notes after them.", "values": {"formation_energy_eV_per_atom": -0.013, "energy_above_hull_meV_per_atom": 91, "cohesive_energy_eV_per_atom": 3.33, "band_gap_eV": 0.0, "states_at_fermi_level_per_eV_per_atom": 0.35, "unenhanced_sommerfeld_coefficient_mJ_per_K2_per_mol_of_atoms": 0.82, "density_g_per_cm3": 14.61, "volume_Å3_per_atom": 19.06, "magnetic_order": "none", "formation_energy_with_spin_orbit_eV_per_atom": -0.005, "band_gap_with_spin_orbit_eV": 0.0, "states_at_fermi_level_with_spin_orbit_per_eV_per_atom": 0.36, "dimensions_of_bonding": 3, "is_polar": false, "nearest_neighbours_Å": {"Au–Ga": 2.63, "Au–Sn": 2.98}, "neighbours": {"Au1": "4 Sn at 2.98 Å and 8 Au at 3.03 Å [cuboctahedron]", "Au2": "2 Ga at 2.63 Å (107° apart), 7 Au (4 at 2.98, 2 at 3.03 and 1 at 3.13 Å) and 2 Sn at 3.03 Å", "Ga": "8 Au at 2.63 Å [cube]", "Sn": "12 Au (4 at 2.98 and 8 at 3.03 Å) [cuboctahedron]"}, "shortest_distances_of_other_pairs_Å": {"Ga–Sn": 3.75}, "lowest_mixture_of_other_formulas": [{"formula": "Au3Ga2", "space_group": "Pnma", "share_of_atoms": 0.357, "formation_energy_eV_per_atom": -0.187, "structure_is_from": "Alexandria"}, {"formula": "Au", "share_of_atoms": 0.357}, {"formula": "AuSn", "space_group": "P6_3/mmc", "share_of_atoms": 0.286, "formation_energy_eV_per_atom": -0.13, "structure_is_from": "the Materials Project"}], "energy_above_that_mixture_meV_per_atom": 91}, "structure": {"cell": {"a": 4.218, "c": 7.496}, "sites": [["Au", "1a", 0, 0, 0], ["Au", "4i", 0, 0.5, 0.291], ["Ga", "1d", 0.5, 0.5, 0.5], ["Sn", "1c", 0.5, 0.5, 0]], "relaxed_in": "r²SCAN", "before_relaxation": {"source": "a calculated one from the Alexandria database", "space_group": "P4/mmm", "cell": {"a": 4.378, "c": 7.191}, "sites": [["Au", "1a", 0, 0, 0], ["Au", "4i", 0, 0.5, 0.2886], ["Ga", "1d", 0.5, 0.5, 0.5], ["Sn", "1c", 0.5, 0.5, 0]]}}, "notes_on_the_results": {"notes": ["In a separate calculation of its elastic constants at 0 K, a strain lowered the structure's energy, so it came out mechanically unstable. These values are for it undistorted.", "No lower state came from starting with parallel spins."]}, "run_times": {"relaxation_and_ground_state": ["The learned potential PET-MAD, first guess at the structure, which DFT may not use (7 atoms): 14 s on 4 vCPUs (AMD EPYC).", "r²SCAN single point, 10 runs (7 atoms): from 7 s (294 k-points, light settings) to 16 s (648 k-points) on 4 vCPUs (AMD EPYC), summing to 2.0 min.", "r²SCAN relaxation, 5 runs (7 atoms): from 9 s (294 k-points, 2 steps) to 25 s (294 k-points, 7 steps) on 4 vCPUs (AMD EPYC), summing to 75 s.", "r²SCAN single point with band energies (7 atoms, 384 k-points, bands at 165 k-points): 18 s on 4 vCPUs (AMD EPYC).", "r²SCAN single point with density of states (7 atoms, 128 k-points, 1,024-point k-mesh for the density of states): 13 s on 4 vCPUs (AMD EPYC).", "r²SCAN+SOC single point with density of states (7 atoms, 128 k-points, 1,024-point k-mesh for the density of states): 16 s on 16 vCPUs (AMD EPYC).", "Together these used 20 vCPU-minutes."]}}